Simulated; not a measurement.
{"formula": "SrMoNiP2", "space_group": "I-4m2", "property": "relaxed structure and formation energy", "method": {"name": "r²SCAN", "program": "dft", "known_error": "On compounds other than oxides and halides in our tests, it missed measured formation enthalpies by 0.06 eV per atom and volumes by 1.6% on average. Its competing phases and elements may have used any of our builds. Put on one zero, their energies agreed within 0.13 meV per atom in nine of ten, but about one magnetic run in fifty ended in another state."}, "notes": ["A learned potential took the relaxation's first steps, and DFT finished it. No distortion of lower symmetry was looked for, except any that an order of spins or orbitals brings, so the crystal may be unstable against one.", "The hull is built from a list of measured and predicted phases of these elements, in the same method. Most of those were relaxed by a learned potential and then loosely by DFT, which in a few left the potential's cell as it was.", "In our tests the cohesive energies of 22 transition metals missed by 0.4 eV per atom on average, and a compound carries its elements' errors in proportion.", "The states at the Fermi level are averaged over about 0.1 eV.", "Our list of phases has no other structure of this formula, so none was compared."], "values": {"formation_energy_eV_per_atom": -0.863, "energy_above_hull_meV_per_atom": 24, "cohesive_energy_eV_per_atom": 4.63, "band_gap_eV": 0.0, "states_at_fermi_level_per_eV_per_atom": 0.38, "unenhanced_sommerfeld_coefficient_mJ_per_K2_per_mol_of_atoms": 0.89, "density_g_per_cm3": 5.44, "volume_Å3_per_atom": 18.58, "magnetic_order": "none", "dimensions_of_bonding": 3, "is_polar": false, "nearest_neighbours_Å": {"Mo–P": 2.33, "Ni–P": 2.33, "Sr–P": 3.28}, "neighbours": {"Sr": "8 P at 3.28 Å [SrP₈ cube]", "Mo": "4 P at 2.33 Å and 4 Ni at 2.77 Å [MoP₄ tetrahedron, angles 107 to 114°]", "Ni": "4 P at 2.33 Å and 4 Mo at 2.77 Å [NiP₄ tetrahedron, angles 107 to 114°]", "P": "2 Mo at 2.33 Å, 2 Ni at 2.33 Å and 4 Sr at 3.28 Å"}, "shortest_distances_of_other_pairs_Å": {"Sr–Mo": 3.61, "Sr–Ni": 3.61, "Sr–Sr": 3.91, "Mo–Mo": 3.91, "Ni–Ni": 3.91}, "lowest_mixture_of_other_formulas": [{"formula": "SrNiP", "space_group": "Cmce", "share_of_atoms": 0.6, "formation_energy_eV_per_atom": -1.005, "structure_is_by_analogy": true}, {"formula": "MoP", "space_group": "P-6m2", "share_of_atoms": 0.4, "formation_energy_eV_per_atom": -0.709, "structure_is_from": "the Materials Project"}], "energy_above_that_mixture_meV_per_atom": 24}, "structure": {"cell": {"a": 3.915, "c": 12.121}, "sites": [["Sr", "2a", 0, 0, 0], ["Mo", "2c", 0, 0.5, 0.25], ["Ni", "2d", 0, 0.5, 0.75], ["P", "4e", 0, 0, 0.3543]], "relaxed_in": "r²SCAN", "before_relaxation": {"source": "a calculated one from the Alexandria database", "space_group": "I-4m2", "cell": {"a": 3.946, "c": 12.048}, "sites": [["Sr", "2a", 0, 0, 0], ["Mo", "2c", 0, 0.5, 0.25], ["Ni", "2d", 0, 0.5, 0.75], ["P", "4e", 0, 0, 0.3557]]}}, "notes_on_the_results": {"notes": ["Through its 8 P, Sr shares faces with 4 Sr, edges with 4 Sr, 4 Mo and 4 Ni, and corners with 8 Mo and 8 Ni. Through its 4 P, Mo shares edges with 4 Sr and 4 Ni, and corners with 8 Sr and 4 Mo (Mo–P–Mo 114°). Through its 4 P, Ni shares edges with 4 Sr and 4 Mo, and corners with 8 Sr and 4 Ni (Ni–P–Ni 114°).", "The formation energy is relative to fcc Sr (ferromagnetic in r²SCAN, unlike the real metal; the moments lower that metal by about 8 meV per Sr atom), bcc Mo, ferromagnetic fcc Ni and black P (measured enthalpies usually start from red P or else from white P, which lies higher).", "No lower state came from starting with parallel or opposed spins. The first, coarse run had moments, which died in the relaxation."]}, "run_times": {"relaxation_and_ground_state": ["The learned potential PET-OMat, first guess at the structure, which DFT may not use (5 atoms): 7 s on 4 vCPUs (Intel Xeon).", "r²SCAN single point, 10 runs: from 7 s (5 atoms, 400 k-points, light settings) to 27 s (10 atoms, 200 k-points, spin-polarised, light settings) on 4 vCPUs (AMD EPYC), summing to 2.1 min.", "r²SCAN single point (10 atoms, 288 k-points, spin-polarised, light settings): 11 s on 16 vCPUs (AMD EPYC).", "r²SCAN relaxation, 2 runs (5 atoms, 400 k-points, spin-polarised, 6 steps): 23 to 24 s each on 4 vCPUs (AMD EPYC).", "r²SCAN single point with band energies (5 atoms, 512 k-points, bands at 210 k-points): 18 s on 4 vCPUs (AMD EPYC).", "Together these used 16 vCPU-minutes."]}}